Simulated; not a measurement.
{"formula": "Y2Co17", "space_group": "R-3m", "property": "magnetocrystalline anisotropy and orbital moments", "method": {"name": "r²SCAN with spin–orbit coupling, in the projected form, by second variation, summed by tetrahedra, without the spins' canting", "program": "dft", "known_error": "On 20 ferromagnetic metals in our tests, given their measured structures and orders, it had the measured easy direction for 16 and the anisotropy constant within a factor of two for 10, but another order can reverse its sign. r²SCAN has no unique form for spins that can tilt. On 60 random magnets with small cells, in the DFT code but with smearing, older PAW data and coarser k-meshes, the spin–orbit part in its multicollinear form, which we trust less, differed from the projected form's by a median of 21%, and had the other sign for 6."}, "notes": ["The anisotropy is for 0 K, and includes the dipolar energy. We haven't tested the orbital moments against measurements.", "An element's sites are numbered as they come in the structure.", "The remaining notes are on the crystal's structure and ground state.", "r²SCAN can give a metal moments that are too large, or that the real one lacks, and can choose the wrong order."], "caution": "Some of these results are doubtful; see the notes after them.", "structure": {"cell": {"a": 8.266, "c": 12.099}, "sites": [["Y", "6c", 0, 0, 0.3437], ["Co", "6c", 0, 0, 0.0943], ["Co", "9d", 0.5, 0, 0.5], ["Co", "18f", 0.2904, 0, 0], ["Co", "18h", 0.1653, 0.8347, 0.1774]], "relaxed_in": "r²SCAN", "starting_structure": "a calculated one from the Materials Project"}, "values": {"anisotropy_constant_MJ_per_m3": 0.29, "anisotropy_energy_meV_per_magnetic_atom": 0.025, "easy_axis": "c", "direction_is_clear_of_the_k_point_error": false, "spin_magnetisation_T": 1.4, "orbital_moments_μB": {"spins along c": {"Y": -0.024, "Co1": 0.059, "Co2": 0.075, "Co3": 0.092, "Co4": 0.093}, "spins along a": {"Y": -0.023, "Co1": 0.101, "Co2": 0.077, "Co3": 0.084, "Co4": 0.093}}}, "measured": ["Measured: magnetic anisotropy constant -0.34 MJ/m³ (Th2Zn17 type).", "Measured: saturation magnetisation 1.26 T (Th2Zn17 type)."], "ground_state": {"method": "r²SCAN", "program": "dft", "energy_above_hull_meV_per_atom": 0, "magnetic_order": "ferromagnetic"}, "notes_on_the_results": {"notes": ["Spin–orbit coupling is added to the collinear state by second variation. In r²SCAN the spin moments within atomic spheres are Y −0.28, Co1 1.96, Co2 1.90, Co3 1.89, Co4 1.89 μB.", "The easy axis comes out as c. Spins at right angles to it, along a, cost 0.0255 meV per magnetic atom more, so K = 0.291 MJ/m³, to within about 0.172 from the k-points and how they are summed. K is too near its error, so which direction is easier isn't settled.", "In meV per magnetic atom, the energy along a less that along c is made of −0.0088 from spin–orbit coupling in second variation with smearing, +0.0302 from removing the smearing and +0.0041 from the dipolar fields between the atoms (without a sample's shape). Half the change in each element's spin–orbit energy is Y +0.0002, Co −0.0083. That splits what two elements cause together equally between them, and would add up to the first part if second order were exact. The shares leave out what removing the smearing adds, so they are at best a rough guide to which element causes the anisotropy.", "Orbital moments are means over a site's atoms, projected on orthogonalised (Löwdin) atomic orbitals, in second variation, and positive where parallel to the atom's spin.", "The anisotropy field 2|K|/M would be 0.52 T and the hardness 0.43, but no field, magnetic hardness or energy product is given as a value, since K's sign isn't settled.", "The dipolar part is summed over the spin density of the run without spin–orbit coupling. It leaves out each atom's field on itself, taking an atom to be all the points that lie nearest to it. With touching spheres as the atoms, it would be +0.0043 meV per magnetic atom, in place of +0.0041.", "In its projected form, r²SCAN sees the spin density only along the direction that is being tested, so a tilt of the spins away from that direction has no exchange field. Symmetry lets the spins cant when they lie along some of these directions. The projected form leaves out the energy of that canting, which can exceed the whole anisotropy, and reverse its sign.", "The finest k-mesh has 4,725 points. The directions' energies are summed on it by tetrahedra, which have no smearing but converge more slowly with the k-mesh. The density, the spin and orbital moments and the elements' shares have a Gaussian smearing of 0.1 eV. The PAW data and the cutoff, of 561 eV, are the defaults of the DFT code."]}, "run_times": {"this_property": ["r²SCAN single point (19 atoms, 175 k-points, spin-polarised): 38 s on 8 vCPUs (Intel Xeon).", "NumPy and SciPy, dipolar sum over the spin density: 13 s on 8 vCPUs (Intel Xeon).", "r²SCAN single point with force-theorem magnetic anisotropy, continued from the converged state, 2 runs (19 atoms, 175 k-points, spin-polarised): 6.2 min (1,400-point k-mesh for the non-self-consistent bands) and 20 min (4,725-point k-mesh for the non-self-consistent bands) on 8 vCPUs (Intel Xeon).", "Together these used 3.7 vCPU-hours."]}}